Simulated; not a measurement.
{"formula": "V3Ru7", "space_group": "Immm", "property": "Bader charges", "method": {"name": "r²SCAN, with Bader's analysis of the density", "program": "our DFT code", "known_error": "In our tests on over 100 crystals, our DFT code's and VASP's mean charges of an element differed by 0.01 e in the median, and by about 0.3 e at most, in perchlorates, where our DFT code's match a calculation with all the electrons."}, "notes": ["Sites are numbered by element in the order of the structure's list, and are given only where an element's atoms differ by 0.05 e or more.", "A Bader charge is not an oxidation state: in a salt it's usually smaller, and in an alloy it also counts how the atoms share the space.", "Our own script averages the atoms' charges, and gives any maximum of the density on a bond between two like atoms of a non-metal or metalloid to those atoms.", "Electrons between the atoms, as in an electride, count as an atom's unless the density has a maximum there."], "structure": {"cell": {"a": 4.055, "b": 5.32, "c": 12.464}, "sites": [["V", "2a", 0, 0, 0], ["V", "4j", 0.5, 0, 0.3051], ["Ru", "2d", 0.5, 0, 0.5], ["Ru", "4i", 0, 0, 0.2002], ["Ru", "8l", 0, 0.2513, 0.3935]], "relaxed_in": "r²SCAN", "starting_structure": "a calculated one from the Alexandria database"}, "values": {"mean_charges_e": {"V": 1.15, "Ru": -0.49}, "charges_of_unlike_sites_e": {"Ru1": -0.52, "Ru2": -0.61, "Ru3": -0.43}, "mean_basin_volumes_Å3": {"V": 9.0, "Ru": 15.3}}, "ground_state": {"method": "r²SCAN", "program": "our DFT code", "energy_above_hull_meV_per_atom": 110, "magnetic_order": "none"}, "run_times": {"this_property": ["Our DFT code, r²SCAN single point with Bader charges (10 atoms, 648 k-points): 82 s on 4 vCPUs (Intel Xeon)."]}}